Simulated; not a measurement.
{"formula": "Mn3Al9Si", "space_group": "P6_3/mmc", "property": "dilute substitutional solute", "of": {"solute": "Mo"}, "method": {"name": "r²SCAN supercell, relaxed in a fixed cell and corrected for its strain", "program": "dft", "known_error": "In pure non-magnetic metals, plain r²SCAN missed 22 measured heats of solution by 0.13 eV on average and up to 0.5, 32 changes of volume by 0.6 Å³ and up to 3.8, with transition metals' the worst, and 18 bindings with a vacancy by 0.07 eV and up to 0.2, and all three heats at saturation were 0.3 to 0.7 eV too high; no compound was checked; no magnet was checked in this functional."}, "notes": ["One atom of Mo took the place of one of Mn or Al or Si in a ferromagnetic supercell of 78 atoms that repeats every 10.7 Å, and the atoms were relaxed in the fixed cell. Each of four unlike sites was calculated.", "An element's sites are numbered in the order in which the structure lists them.", "The remaining notes are on the crystal's structure and ground state.", "r²SCAN can give a metal moments that are too large, or that the real one lacks, and can choose the wrong order."], "structure": {"cell": {"a": 7.47, "c": 7.677}, "sites": [["Mn", "6h", 0.1166, 0.2332, 0.25], ["Al", "6h", 0.4574, 0.9148, 0.25], ["Al", "12k", 0.2026, 0.4052, 0.562], ["Si", "2a", 0, 0, 0]], "relaxed_in": "r²SCAN", "starting_structure": "a calculated one from the Materials Project"}, "values": {"replaces": "Mn", "heat_of_solution_from_its_element_eV": -0.61, "chemical_potential_of_the_replaced_atom_for_that_heat_from_its_element_eV": -1.02, "heat_of_solution_at_saturation_eV": 0.87, "change_of_volume_Å3_per_solute_atom": 9.7, "solute_moment_μB": 0.1}, "ground_state": {"method": "r²SCAN", "program": "dft", "energy_above_hull_meV_per_atom": 0, "magnetic_order": "ferromagnetic"}, "notes_on_the_results": {"notes": ["Its heat of solution on Mn is −0.61 eV, counted from bcc Mo (space group Im-3m), so dissolving it gives off heat. That is for the growth of the host that favours the solute most, with a chemical potential, counted from the element at 0 K, of −1.02 eV for Mn, in equilibrium with elemental Al and elemental Si. The heat would be −0.03 eV on Al2, 0.04 eV on Al1 and 1.31 eV on Si, in the growth that favours each. So those differences needn't be site preferences. The Mo prefers the site of Mn to that of Al2 by 0.71 eV where the host is grown poorest in Mn, the site of Mn to that of Al2 by 0.12 eV where it is poorest in Al, and the site of Mn to that of Al2 by 0.18 eV where it is poorest in Si. At saturation the heat on Mn is 0.87 eV, with chemical potentials, counted from the elements at 0 K, of −1.15 eV for Mo and −0.69 eV for Mn, in equilibrium with solid MnAlSi from our own calculations, solid MoAl₅ from the Materials Project and solid MoAl₃ from the Materials Project. That heat depends on how stable solid MnAlSi really is, for which only a predicted structure was used. The higher the heat at saturation, the less dissolves.", "With the Mo on Mn, relaxing moves the nearest atoms: 8 Al by 0.03 Å outwards on average; 2 Si by 0.05 Å outwards; 2 Mn by 0.06 Å outwards. The Mo stays on the site, and as nearest neighbours has 8 Al at 2.49 to 2.72 Å, 2 Si at 2.50 Å and 2 Mn at 2.68 Å. By the cell's stress and the host's bulk modulus, each atom of Mo would swell the crystal by 9.7 Å³, or 68% of a mean atom's volume. For the fixed cell's strain, 0.02 eV has been taken off its energy there. For a large misfit, larger cells changed the heats by up to 0.2 eV in our three tests, and may change them by more. The Mo has a moment of 0.12 μB, along the host's. It changes the crystal's net moment by −1.66 μB.", "On Al2 the Mo would change the volume by +0.3 Å³, has next to no moment, and has 1 Si at 2.67 Å, 3 Mn at 2.69 to 2.77 Å and 9 Al at 2.72 to 2.84 Å. On Al1 it would change the volume by −0.3 Å³, has a moment of 0.39 μB against the host's, and has 2 Mn at 2.50 Å and 10 Al at 2.69 to 2.83 Å. On Si it would change the volume by +7.9 Å³, has a moment of 0.32 μB against the host's, and has 6 Mn at 2.48 Å and 6 Al at 2.71 Å.", "No site between the atoms was calculated. Each cell was relaxed again after the Mo had been pushed 0.3 Å off its place, so that no symmetry could hold it. That gained no more than 0.02 eV. A lower form may still have been missed. Zero-point motion and the entropy of vibrations are left out."]}, "run_times": {"this_property": ["Choice of a supercell: 2 s on 16 vCPUs (AMD EPYC).", "r²SCAN single point (26 atoms, 525 k-points, spin-polarised): 10 s on one H100 GPU.", "r²SCAN single point, 14 runs (spin-polarised): from 25 s (78 atoms, 3×3×3 k-mesh) to 8.9 min (78 atoms, 175 k-points) on 16 vCPUs (AMD EPYC), summing to 38 min.", "r²SCAN relaxation in a fixed cell, 12 runs (78 atoms, 3×3×3 k-mesh, spin-polarised): from 44 s (5 steps) to 3.1 min (6 steps) on 16 vCPUs (AMD EPYC), summing to 27 min.", "Together these used 17 vCPU-hours and 10 s of an H100.", "Its runs, timed or not, include those on the perfect crystal, but not any shared ones behind its elements' energies and its competing phases."]}}